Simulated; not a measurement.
{"formula": "SrCrN2", "space_group": "P2_1/c", "property": "relaxed structure and formation energy", "method": {"name": "r²SCAN", "program": "dft", "known_error": "On compounds other than oxides and halides in our tests, it missed measured formation enthalpies by 0.06 eV per atom and volumes by 1.6% on average. Its competing phases and elements may have used any of our builds. Put on one zero, their energies agreed within 0.13 meV per atom in nine of ten, but about one magnetic run in fifty ended in another state."}, "notes": ["The hull is built from a list of measured and predicted phases of these elements, in the same method. Most of those were relaxed by a learned potential and then loosely by DFT, which in a few left the potential's cell as it was.", "In our tests the cohesive energies of 22 transition metals missed by 0.4 eV per atom on average, and a compound carries its elements' errors in proportion.", "A label such as N1 counts that element's sites, in the structure's order.", "The formation energy is relative to fcc Sr (ferromagnetic in r²SCAN, unlike the real metal; the moments lower that metal by about 8 meV per Sr atom), antiferromagnetic bcc Cr and N₂ molecules.", "Our list of phases has no other structure of this formula, so none was compared.", "r²SCAN can choose the wrong magnetic order, or give one to a crystal that really has none."], "caution": "Some of these results are doubtful; see the notes after them.", "structure": {"cell": {"a": 6.003, "b": 7.542, "c": 5.708, "beta": 113.14}, "sites": [["Sr", "4e", 0.1633, 0.0817, 0.3193], ["Cr", "4e", 0.3937, 0.6388, 0.4145], ["N", "4e", 0.2938, 0.7043, 0.088], ["N", "4e", 0.2727, 0.0862, 0.9246]], "relaxed_in": "r²SCAN", "before_relaxation": {"source": "a calculated one from the Materials Project", "space_group": "P2_1/c", "cell": {"a": 6.097, "b": 7.408, "c": 5.679, "beta": 113.91}, "sites": [["Sr", "4e", 0.1624, 0.072, 0.3202], ["Cr", "4e", 0.3867, 0.6398, 0.4282], ["N", "4e", 0.2637, 0.7258, 0.1079], ["N", "4e", 0.2823, 0.0962, 0.9202]]}}, "values": {"formation_energy_eV_per_atom": -0.954, "energy_above_hull_meV_per_atom": 82, "cohesive_energy_eV_per_atom": 4.67, "band_gap_eV": 0.2, "gap_is_direct": true, "least_direct_gap_eV": 0.2, "density_g_per_cm3": 4.69, "volume_Å3_per_atom": 14.85, "magnetic_order": "antiferromagnetic", "kind_of_order_is_decided_in_this_method": true, "net_moment_μB_per_formula_unit": 0.0, "dimensions_of_bonding": 3, "is_polar": false, "nearest_neighbours_Å": {"Cr–N": 1.79, "Sr–N": 2.58}, "neighbours": {"Sr": "8 N (4 at 2.58 to 2.74 and 4 at 3.13 to 3.25 Å) and 2 Cr at 3.10 and 3.26 Å [1 more N at 3.36 Å]", "Cr": "4 N (2 at 1.79, 1 at 1.86 and 1 at 1.89 Å) and 1 Cr at 2.45 Å [CrN₄ tetrahedron, angles 98 to 115°]", "N1": "2 Cr at 1.79 Å (135° apart) and 4 Sr (1 at 2.58 and 3 at 3.13 to 3.24 Å)", "N2": "2 Cr at 1.86 and 1.89 Å (82° apart) and 4 Sr (3 at 2.58 to 2.74 and 1 at 3.25 Å)"}, "shortest_distances_of_other_pairs_Å": {"Sr–Sr": 3.58}, "lowest_mixture_of_other_formulas": [{"formula": "Sr2CrN3", "space_group": "P-1", "share_of_atoms": 0.75, "formation_energy_eV_per_atom": -1.094}, {"formula": "CrN", "space_group": "Fm-3m", "share_of_atoms": 0.25, "formation_energy_eV_per_atom": -0.862, "structure_is_from": "the Materials Project"}], "energy_above_that_mixture_meV_per_atom": 82}, "notes_on_the_results": {"notes": ["DFT reaches this structure both by itself and after a learned potential has taken the relaxation's first steps. No distortion of lower symmetry was looked for, except any that an order of spins or orbitals brings, so the crystal may be unstable against one.", "Through its 8 N, Sr shares faces with 3 Sr and 1 Cr, edges with 4 Sr and 3 Cr, and corners with 6 Sr and 7 Cr. Through its 4 N, Cr shares a face with 1 Sr, edges with 3 Sr and 1 Cr, and corners with 7 Sr and 2 Cr (Cr–N–Cr 135°).", "The band gap is direct, at the zone-boundary point k = (0.5, 0, 0). Here k is in the reciprocal axes of the conventional cell.", "Calculated moments can open a gap as narrow as this crystal's in one that is really a metal, as r²SCAN's do in TaSe₂, though a real gap may also be wider."]}, "run_times": {"relaxation_and_ground_state": ["The learned potential PET-OMat, first guess at the structure, which DFT may not use (16 atoms): 9 s on 4 vCPUs (AMD EPYC).", "r²SCAN single point, 4 runs (spin-polarised): from 17 s (16 atoms, 40 k-points) to 56 s (32 atoms, 90 k-points) on 4 vCPUs, summing to 2.3 min.", "r²SCAN single point (16 atoms, 400 k-points, spin-polarised): 29 s on 16 vCPUs (AMD EPYC).", "r²SCAN relaxation, 4 runs (16 atoms, spin-polarised): from 27 s (72 k-points, 4 steps) to 3.0 min (168 k-points, 9 steps) on 4 vCPUs (Intel Xeon), summing to 6.7 min.", "r²SCAN relaxation, 2 runs: 17 s (16 atoms, 180 k-points, 11 steps) and 35 s (32 atoms, 90 k-points, spin-polarised, 8 steps) on 16 vCPUs (AMD EPYC).", "r²SCAN single point, 63 runs: from 7 s (16 atoms, 210 k-points, spin-polarised, light settings) to 48 s (32 atoms, 112 k-points, spin-polarised, light settings) on 16 vCPUs, summing to 23 min.", "r²SCAN relaxation, 10 runs (spin-polarised): from 22 s (16 atoms, 180 k-points, 3 steps) to 86 s (32 atoms, 90 k-points, 9 steps) on 16 vCPUs (AMD EPYC), summing to 7.8 min.", "r²SCAN single point with band energies, 2 runs (16 atoms, 180 k-points, spin-polarised): 2.5 min (bands at 25 k-points) and 2.5 min (bands at 174 k-points) on 4 vCPUs (Intel Xeon).", "Together these used 9.5 vCPU-hours."]}}